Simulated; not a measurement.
{"formula": "Rb2TiF6", "space_group": "Fm-3m", "property": "effective masses", "method": {"name": "r²SCAN without spin–orbit coupling or phonons, as the bare bands' conductivity masses, averaged over each edge's carriers at 300 K", "program": "The DFT code and BoltzTraP2 26.3.1"}, "notes": ["The distance to the next band is the least at one k-point, among the states within 0.1 eV of the edge.", "The remaining notes are on the crystal's structure and ground state.", "The gap of a halide in r²SCAN is typically 25 to 35% too narrow, by our tests."], "caution": "Some of these results are doubtful; see the notes after them.", "structure": {"cell": {"a": 8.574}, "sites": [["Rb", "8c", 0.25, 0.25, 0.25], ["Ti", "4a", 0, 0, 0], ["F", "24e", 0.2182, 0, 0]], "relaxed_in": "r²SCAN", "starting_structure": "a calculated one from the Materials Cloud three-dimensional crystals database, as copied in the data set Massive Atomic Diversity"}, "values": {"electron_mass_mₑ": 31, "electron_density_of_states_mass_mₑ": 36, "effective_density_of_conduction_states_at_300_K_per_cm3": 5.4e+21, "conduction_bottom_at": "X", "distance_to_the_next_conduction_band_eV": 0.0, "hole_mass_mₑ": 12, "hole_density_of_states_mass_mₑ": 28, "effective_density_of_valence_states_at_300_K_per_cm3": 3.7e+21, "valence_top_at": "Γ", "distance_to_the_next_valence_band_eV": 0.0}, "ground_state": {"method": "r²SCAN", "program": "dft", "energy_above_hull_meV_per_atom": 19, "magnetic_order": "none"}, "notes_on_the_results": {"notes": ["Three bands meet at the valence top, to within 5 meV.", "The remaining notes are on the crystal's structure and ground state.", "The crystal lies 19 meV per atom above another structure of this formula, one built by analogy with a form of Rb₂HfF₆, in space group P-3m1."], "on_the_method": {"known_error": "We have no test on bands as narrow as its electrons' and holes', whose masses depend strongly on the functional, and whose real carriers often hop as small polarons."}}, "run_times": {"this_property": ["r²SCAN single point with band energies, 4 runs (9 atoms, 4×4×4 k-mesh): from 5 s (bands at 20 k-points) to 12 s (bands at 99 k-points) on 4 vCPUs (AMD EPYC), summing to 28 s.", "r²SCAN single point with band energies, 2 runs (9 atoms, 4×4×4 k-mesh, bands at 320 k-points): 10 to 11 s each on 16 vCPUs (AMD EPYC).", "BoltzTraP2, band interpolation and Boltzmann transport (9 atoms, 9 bands, 107 irreducible k-points): 10 s on 4 vCPUs (AMD EPYC).", "Together these used 8.1 vCPU-minutes."]}}